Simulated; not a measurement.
{"material": "Fddd TiSi₂(111) on Fm-3m Au(111)", "family": "joints between two conductors", "design": {"substrate": "Au", "film": "TiSi2", "fit": 1}, "method": "One abrupt interface between two stoichiometric slabs in vacuum, at 0 K, with the film strained to the substrate. Indices are on the axes of each space group's standard setting. Each crystal was relaxed beforehand in r²SCAN+rVV10 in VASP. The learned potential PET-MAD ranked its faces and endings, and with D3 chose the arrangement, and but for magnetic metals and some other magnets set the film's thinning and inner displacements and each slab's far face, which DFT holds as they are. r²SCAN+rVV10 in our DFT code (PAW, 480 eV, dipole correction) relaxed up to 6 Å on each side of the interface, and the same atoms of each slab alone, for up to three pairs of endings. The values are those of the pair with the highest work of separation less the cost of its two cuts, which is the potential's less what the bare slabs gain in DFT.", "check_against_measurements": {"summary": "The works were compared with published values for 30 pairs. The 6 pairs of solid elements, whose values rest on estimated surface energies, were 0.27 J/m² off (root mean square), but the 24 of a metal on a carbide, nitride or boride, mostly measured as liquid drops and then raised by 28% (the median by which the solid metals' calculated surface energies exceed their liquids' measured surface tensions), were 1.3 J/m² too high on average, and their differences hardly beat predicting none (1.15 against 1.26 J/m²). The work functions of 41 faces, nearly all of elements, were 0.31 eV off, and 0.11 eV too low on average. Works between other compounds, and the distance, are unchecked. About a fifth of the library was added after this comparison: most of its magnets, ordered alloys and semimetals, every crystal of over 24 atoms, and those with Pr, Nd or a noble gas.", "properties": {"work of separation": {"bar": "missed, with an error in a change of 1.18 J/m², against a bar of 0.45 and 1.44 for predicting no change", "least_change_taken_as_resolved": "1.45 J/m²"}, "contact potential": {"bar": "missed, with an error in a change of 0.41 eV, against a bar of 0.30 and 0.82 for predicting no change", "least_change_taken_as_resolved": "0.45 eV"}}}, "warnings": ["Nothing tests how far the two crystals would react in time, or whether this interface could be grown. Other faces, endings or oxygen contents can give very different values."], "substrate": {"formula": "Au", "space_group": "Fm-3m", "lattice_lengths_A": [4.112, 4.112, 4.112], "face": "(111)", "cells_in_the_ending": 1, "outer_planes_before_relaxing": "Au, Au at 2.4 Å", "bare_work_function_eV": 5.27}, "film": {"formula": "TiSi2", "space_group": "Fddd", "lattice_lengths_A": [4.777, 8.226, 8.508], "face": "(111)", "cells_in_the_ending": 1, "outer_planes_before_relaxing": "Si, Si at 0.9 Å, Ti at 1.3 Å, Ti at 2.2 Å (the cut goes through a plane of Si₂, and leaves it partly filled, with Si)", "on_the_relaxed_bare_face": "each element's outermost atom lies at a depth of 0.0 Å for Si and 1.0 Å for Ti", "note": "The lattice lengths are the unstrained crystal's, and the bare levels the strained film's.", "bare_work_function_eV": 4.57}, "fit": "4 cells of TiSi₂(111) on 12 of Au(111), with [01-1] along [10-1], in 87.8 Å² and 156 atoms; the film is strained by +0.2% and −2.6% in the plane and +0.9% along its normal", "values": {"work_of_separation_J_per_m2": 2.03, "shortest_distance_across_A": 2.34, "contact_potential_eV": -0.7}, "standard_errors": {}, "definitions": {"work_of_separation_J_per_m2": "The energy to part the interface into two relaxed slabs, with the film still strained.", "shortest_distance_across_A": "The shortest distance between an atom of the substrate and one of the film.", "contact_potential_eV": "The film's work function less the substrate's, on the bare faces that join."}, "search": ["the learned potential PET-MAD, with D3's dispersion, relaxed 32 placings, and has a work of separation of 2.35 J/m² for this one", "TiSi₂ ends, before relaxing and in one cell of its face, in Si, Si at 0.9 Å, Ti at 1.3 Å, Ti at 2.2 Å (the cut goes through a plane of Si₂, and leaves it partly filled, with Si)"], "other_endings": [], "bonding": "shortest distance across 2.34 Å (Si–Au, the film's atom first); contacts within 1.17 times their covalent radii and 0.7 Å of both atoms' shortest: Si–Au 20.5 per nm² at 2.34–2.85 Å, Ti–Au 10.2 per nm² at 2.89–3.14 Å", "structure": {"cell_A": [[-5.815, 0.0, 0.0], [0.0, -15.107, 0.0], [0.0, 0.0, 38.4]], "symbols": "Au Au Au Au Au Au Au Au Au Au Au Au Au Au Au Au Au Au Au Au Au Au Au Au Au Au Au Au Au Au Au Au Au Au Au Au Au Au Au Au Au Au Au Au Au Au Au Au Au Au Au Au Au Au Au Au Au Au Au Au Si Si Ti Ti Si Si Si Si Ti Ti Si Si Si Si Ti Ti Si Si Si Si Ti Ti Si Si Si Si Ti Ti Si Si Si Si Ti Ti Si Si Si Si Ti Ti Si Si Si Si Ti Ti Si Si Si Si Ti Ti Si Si Si Si Ti Ti Si Si Si Si Ti Ti Si Si Si Si Ti Ti Si Si Si Si Ti Ti Si Si Si Si Ti Ti Si Si Si Si Ti Ti Si Si Si Si Ti Ti Si Si", "substrate_atoms": 60, "positions_from_the_learned_potential_A": [[-4.36, -10.91, 6.5], [-4.36, -12.59, 8.93], [-2.91, -11.75, 11.3], [-4.35, -10.96, 13.73], [-4.49, -12.55, 16.75], [-1.45, -10.91, 6.5], [-1.45, -12.59, 8.93], [0.0, -11.75, 11.3], [-1.52, -10.96, 13.65], [-1.58, -12.61, 16.17], [-2.91, -8.4, 6.5], [-2.91, -10.08, 8.93], [-1.45, -9.23, 11.3], [-2.92, -8.41, 13.7], [-2.99, -10.05, 16.3], [-4.36, -5.88, 6.5], [-4.36, -7.56, 8.93], [-2.91, -6.71, 11.3], [-4.31, -5.85, 13.75], [-4.19, -7.45, 16.25], [-5.81, -8.4, 6.5], [-5.81, -10.08, 8.93], [-4.36, -9.23, 11.3], [-5.74, -8.38, 13.6], [-0.13, -10.09, 15.82], [-1.45, -5.88, 6.5], [-1.45, -7.56, 8.93], [0.0, -6.71, 11.3], [-1.45, -5.81, 13.67], [-1.28, -7.56, 15.83], [-2.91, -3.36, 6.5], [-2.91, -5.04, 8.93], [-1.45, -4.2, 11.3], [-2.89, -3.36, 13.75], [-2.73, -4.72, 16.91], [-4.36, -0.84, 6.5], [-4.36, -2.52, 8.93], [-2.91, -1.68, 11.3], [-4.41, -0.8, 13.62], [-4.4, -2.35, 15.95], [-5.81, -3.36, 6.5], [-5.81, -5.04, 8.93], [-4.36, -4.2, 11.3], [-0.02, -3.35, 13.71], [-5.76, -5.07, 16.09], [-1.45, -0.84, 6.5], [-1.45, -2.52, 8.93], [0.0, -1.68, 11.3], [-1.43, -0.81, 13.72], [-1.48, -2.33, 16.15], [-2.91, -13.43, 6.5], [-2.91, -0.0, 8.93], [-1.45, -14.27, 11.3], [-2.94, -13.4, 13.69], [-3.08, -15.05, 15.9], [-5.81, -13.43, 6.5], [-5.81, -0.0, 8.93], [-4.36, -14.27, 11.3], [-0.0, -13.43, 13.83], [-5.8, -0.04, 16.91], [-4.42, -5.1, 31.9], [-5.02, -1.46, 31.36], [-3.16, -2.99, 30.97], [-0.34, -3.7, 30.19], [-1.24, -1.37, 29.56], [-4.23, -2.15, 28.85], [-2.3, -3.67, 28.54], [-5.32, -4.42, 27.58], [-0.39, -2.12, 27.25], [-3.37, -2.87, 26.36], [-1.39, -4.35, 26.01], [-1.44, -1.33, 25.1], [-5.33, -2.86, 24.79], [-2.47, -3.62, 23.87], [-0.49, -5.1, 23.53], [-0.55, -2.07, 22.62], [-4.35, -3.54, 22.28], [-1.52, -4.27, 21.38], [-2.54, -2.04, 21.03], [-5.45, -2.79, 20.19], [-0.62, -0.48, 19.79], [-0.72, -5.1, 19.0], [-1.54, -2.77, 18.64], [-4.95, -3.56, 17.87], [-1.51, -1.32, 31.9], [-2.11, -12.79, 31.36], [-0.25, -14.32, 30.97], [-3.25, -15.03, 30.19], [-4.15, -12.7, 29.56], [-1.32, -13.48, 28.85], [-5.21, -15.0, 28.54], [-2.42, -0.65, 27.58], [-3.3, -13.45, 27.25], [-0.46, -14.2, 26.36], [-4.3, -0.58, 26.01], [-4.35, -12.67, 25.1], [-2.42, -14.19, 24.79], [-5.37, -14.95, 23.87], [-3.4, -1.32, 23.53], [-3.46, -13.41, 22.64], [-1.46, -14.89, 22.32], [-4.43, -0.52, 21.35], [-5.47, -13.4, 21.12], [-2.52, -14.08, 20.31], [-3.5, -11.83, 19.72], [-3.57, -1.33, 18.77], [-4.5, -14.12, 18.82], [-2.16, -14.32, 17.96], [-4.42, -12.65, 31.9], [-5.02, -9.02, 31.36], [-3.16, -10.54, 30.97], [-0.34, -11.26, 30.19], [-1.24, -8.93, 29.56], [-4.23, -9.71, 28.85], [-2.3, -11.22, 28.54], [-5.32, -11.98, 27.58], [-0.39, -9.67, 27.25], [-3.37, -10.43, 26.36], [-1.39, -11.91, 26.01], [-1.44, -8.89, 25.1], [-5.33, -10.41, 24.79], [-2.47, -11.17, 23.87], [-0.49, -12.66, 23.53], [-0.56, -9.63, 22.64], [-4.36, -11.11, 22.31], [-1.53, -11.83, 21.36], [-2.54, -9.61, 21.08], [-5.49, -10.35, 20.32], [-0.62, -8.05, 19.73], [-0.62, -12.59, 18.96], [-1.67, -10.33, 18.5], [-5.12, -10.48, 17.99], [-1.51, -8.87, 31.9], [-2.11, -5.24, 31.36], [-0.25, -6.76, 30.97], [-3.25, -7.48, 30.19], [-4.15, -5.15, 29.56], [-1.32, -5.93, 28.85], [-5.21, -7.45, 28.54], [-2.42, -8.2, 27.58], [-3.3, -5.89, 27.25], [-0.46, -6.65, 26.36], [-4.3, -8.13, 26.01], [-4.35, -5.11, 25.1], [-2.42, -6.64, 24.79], [-5.37, -7.4, 23.87], [-3.4, -8.88, 23.53], [-3.46, -5.85, 22.64], [-1.46, -7.33, 22.31], [-4.46, -8.08, 21.37], [-5.46, -5.84, 21.11], [-2.61, -6.61, 20.29], [-3.47, -4.29, 19.79], [-3.56, -8.81, 18.96], [-4.58, -6.53, 18.64], [-2.2, -6.9, 17.91]], "relaxed_positions_A": [[-4.36, -10.91, 6.5], [-4.36, -12.59, 8.93], [-2.91, -11.75, 11.3], [-4.33, -10.99, 13.7], [-4.5, -12.58, 16.62], [-1.45, -10.91, 6.5], [-1.45, -12.59, 8.93], [0.0, -11.75, 11.3], [-1.49, -10.96, 13.64], [-1.57, -12.6, 16.1], [-2.91, -8.4, 6.5], [-2.91, -10.08, 8.93], [-1.45, -9.23, 11.3], [-2.92, -8.43, 13.68], [-2.94, -10.06, 16.28], [-4.36, -5.88, 6.5], [-4.36, -7.56, 8.93], [-2.91, -6.71, 11.3], [-4.3, -5.88, 13.76], [-4.22, -7.46, 16.25], [-5.81, -8.4, 6.5], [-5.81, -10.08, 8.93], [-4.36, -9.23, 11.3], [-5.75, -8.38, 13.56], [-0.06, -10.06, 15.8], [-1.45, -5.88, 6.5], [-1.45, -7.56, 8.93], [0.0, -6.71, 11.3], [-1.46, -5.84, 13.64], [-1.28, -7.58, 15.82], [-2.91, -3.36, 6.5], [-2.91, -5.04, 8.93], [-1.45, -4.2, 11.3], [-2.89, -3.38, 13.73], [-2.73, -4.64, 16.92], [-4.36, -0.84, 6.5], [-4.36, -2.52, 8.93], [-2.91, -1.68, 11.3], [-4.41, -0.82, 13.58], [-4.37, -2.36, 15.92], [-5.81, -3.36, 6.5], [-5.81, -5.04, 8.93], [-4.36, -4.2, 11.3], [-0.01, -3.37, 13.67], [-5.82, -5.09, 16.02], [-1.45, -0.84, 6.5], [-1.45, -2.52, 8.93], [0.0, -1.68, 11.3], [-1.43, -0.82, 13.67], [-1.44, -2.28, 16.12], [-2.91, -13.43, 6.5], [-2.91, -0.0, 8.93], [-1.45, -14.27, 11.3], [-2.91, -13.41, 13.64], [-3.09, -15.05, 15.85], [-5.81, -13.43, 6.5], [-5.81, -0.0, 8.93], [-4.36, -14.27, 11.3], [0.02, -13.45, 13.83], [-5.79, -0.06, 16.94], [-4.43, -5.09, 31.94], [-5.03, -1.46, 31.4], [-3.17, -2.98, 31.01], [-0.35, -3.7, 30.24], [-1.25, -1.37, 29.6], [-4.24, -2.15, 28.9], [-2.31, -3.66, 28.58], [-5.34, -4.42, 27.63], [-0.4, -2.11, 27.29], [-3.38, -2.87, 26.41], [-1.4, -4.35, 26.06], [-1.45, -1.33, 25.15], [-5.34, -2.86, 24.83], [-2.48, -3.62, 23.92], [-0.5, -5.1, 23.57], [-0.58, -2.08, 22.65], [-4.38, -3.55, 22.34], [-1.57, -4.28, 21.42], [-2.56, -2.03, 21.05], [-5.45, -2.79, 20.2], [-0.62, -0.51, 19.79], [-0.75, -5.11, 18.98], [-1.5, -2.74, 18.66], [-4.96, -3.6, 17.82], [-1.52, -1.32, 31.94], [-2.13, -12.79, 31.4], [-0.26, -14.31, 31.01], [-3.26, -15.03, 30.24], [-4.16, -12.7, 29.6], [-1.33, -13.48, 28.9], [-5.22, -14.99, 28.58], [-2.43, -0.64, 27.63], [-3.31, -13.44, 27.29], [-0.47, -14.2, 26.41], [-4.31, -0.57, 26.06], [-4.36, -12.66, 25.15], [-2.43, -14.19, 24.83], [-5.39, -14.95, 23.92], [-3.41, -1.32, 23.57], [-3.48, -13.42, 22.67], [-1.48, -14.89, 22.37], [-4.48, -0.53, 21.39], [-5.47, -13.38, 21.12], [-2.5, -14.07, 20.31], [-3.52, -11.84, 19.75], [-3.58, -1.35, 18.75], [-4.47, -14.11, 18.8], [-2.15, -14.33, 17.93], [-4.43, -12.65, 31.94], [-5.03, -9.01, 31.4], [-3.17, -10.53, 31.01], [-0.35, -11.25, 30.24], [-1.25, -8.92, 29.6], [-4.24, -9.7, 28.9], [-2.31, -11.22, 28.58], [-5.34, -11.97, 27.63], [-0.4, -9.67, 27.29], [-3.38, -10.42, 26.41], [-1.4, -11.9, 26.06], [-1.45, -8.88, 25.15], [-5.34, -10.41, 24.83], [-2.48, -11.17, 23.92], [-0.5, -12.65, 23.57], [-0.58, -9.64, 22.68], [-4.38, -11.11, 22.35], [-1.56, -11.83, 21.39], [-2.56, -9.6, 21.1], [-5.48, -10.34, 20.33], [-0.65, -8.07, 19.75], [-0.62, -12.59, 18.92], [-1.66, -10.31, 18.55], [-5.1, -10.54, 17.98], [-1.52, -8.87, 31.94], [-2.13, -5.24, 31.4], [-0.26, -6.76, 31.01], [-3.26, -7.48, 30.24], [-4.16, -5.15, 29.6], [-1.33, -5.92, 28.9], [-5.22, -7.44, 28.58], [-2.43, -8.2, 27.63], [-3.31, -5.89, 27.29], [-0.47, -6.65, 26.41], [-4.31, -8.12, 26.06], [-4.36, -5.11, 25.15], [-2.43, -6.63, 24.83], [-5.39, -7.39, 23.92], [-3.41, -8.87, 23.57], [-3.49, -5.86, 22.67], [-1.48, -7.33, 22.36], [-4.5, -8.08, 21.41], [-5.48, -5.82, 21.14], [-2.62, -6.61, 20.3], [-3.49, -4.3, 19.79], [-3.58, -8.82, 18.95], [-4.6, -6.55, 18.68], [-2.23, -6.87, 17.86]], "largest_force_eV_per_A": 0.024}, "run_times": ["structure search with the learned potential PET-MAD and D3 (156 atoms): 239 s on 16 vCPUs (AMD EPYC).", "r²SCAN+rVV10 relaxation of a slab in our DFT code, 3 runs (60 to 156 atoms): 255 to 643 s each on 16 vCPUs (Intel Xeon).", "r²SCAN+rVV10 single point of a slab in our DFT code, 3 runs (60 to 156 atoms): 61 to 476 s each on 16 vCPUs (Intel Xeon)."]}